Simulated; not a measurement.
{"formula": "Ba5As9", "space_group": "Fdd2", "property": "electric field gradients and quadrupole couplings", "method": {"name": "r²SCAN+rVV10", "program": "dft", "known_error": "In our tests on 74 crystals, 83 quadrupole couplings of various elements lay typically 10% from the measured ones, and within 25% four times in five, though small ones can be far off."}, "notes": ["The gradients are for atoms at rest. Vzz is the tensor's principal value of largest size. A coupling is the size of eQVzz/h, for the isotope's tabulated quadrupole moment Q (Stone, IAEA, INDC(NDS)-0833, 2021). A site's number counts its element's sites in the structure's order."], "caution": "Some of these results are doubtful; see the notes after them.", "structure": {"cell": {"a": 16.447, "b": 19.548, "c": 10.535}, "sites": [["Ba", "8a", 0, 0, 0], ["Ba", "16b", 0.0152, 0.1078, 0.3683], ["Ba", "16b", 0.0152, 0.1874, 0.775], ["As", "8a", 0, 0, 0.6101], ["As", "16b", 0.043, 0.3301, 0.5999], ["As", "16b", 0.1025, 0.1721, 0.0658], ["As", "16b", 0.1092, 0.237, 0.4913], ["As", "16b", 0.117, 0.0353, 0.7356]], "relaxed_in": "r²SCAN+rVV10", "starting_structure": "a guess, made by putting other elements into another crystal's structure, and relaxing or resizing it with learned potentials"}, "values": {"sites": {"Ba1": {"Vzz_1e21_V_per_m2": 6.42, "asymmetry": 0.44, "isotope": "137Ba", "quadrupole_coupling_size_MHz": 36.6, "highest_NQR_line_MHz": 18.9}, "Ba2": {"Vzz_1e21_V_per_m2": -4.23, "asymmetry": 0.81, "isotope": "137Ba", "quadrupole_coupling_size_MHz": 24.1, "highest_NQR_line_MHz": 13.3}, "Ba3": {"Vzz_1e21_V_per_m2": 4.88, "asymmetry": 0.88, "isotope": "137Ba", "quadrupole_coupling_size_MHz": 27.9, "highest_NQR_line_MHz": 15.6}, "As1": {"Vzz_1e21_V_per_m2": -27.7, "asymmetry": 0.45, "Vzz_axis": "at 90° to its shortest bond (to As)", "isotope": "75As", "quadrupole_coupling_size_MHz": 209, "highest_NQR_line_MHz": 108}, "As2": {"Vzz_1e21_V_per_m2": -19.6, "asymmetry": 0.86, "Vzz_axis": "at 88° to its shortest bond (to As)", "isotope": "75As", "quadrupole_coupling_size_MHz": 148, "highest_NQR_line_MHz": 82.4}, "As3": {"Vzz_1e21_V_per_m2": -20.5, "asymmetry": 0.87, "Vzz_axis": "at 85° to its shortest bond (to As)", "isotope": "75As", "quadrupole_coupling_size_MHz": 154, "highest_NQR_line_MHz": 86.1}, "As4": {"Vzz_1e21_V_per_m2": 28.7, "asymmetry": 0.23, "Vzz_axis": "towards a neighbouring As", "isotope": "75As", "quadrupole_coupling_size_MHz": 216, "highest_NQR_line_MHz": 109}, "As5": {"Vzz_1e21_V_per_m2": -25.1, "asymmetry": 0.53, "Vzz_axis": "at 87° to its shortest bond (to As)", "isotope": "75As", "quadrupole_coupling_size_MHz": 188, "highest_NQR_line_MHz": 98.5}}}, "ground_state": {"method": "r²SCAN+rVV10", "program": "dft", "energy_above_hull_meV_per_atom": 15, "magnetic_order": "none"}, "notes_on_the_results": {"notes": ["By Löwdin's projections, As1's p orbital along the axis of Vzz holds 1.53 electrons, and the two across it 1.01 each on average; As4's p orbital along the axis of Vzz holds 0.92 electrons, and the two across it 1.42 each on average; As5's p orbital along the axis of Vzz holds 1.47 electrons, and the two across it 1.03 each on average. These counts move charge from anions to cations, so they compare only between sites with like neighbours, and to about 0.03 electron. In our tests such counts followed large changes of a gradient, but not always those of about 10%.", "At Ba1, Ba2 and Ba3, a coarser mesh of k-points may change the gradient by up to a quarter, or by 0.04 × 10²¹ V/m² where it is small.", "Where the asymmetry is near 1, Vzz's sign and axis say little."]}, "run_times": {"this_property": ["r²SCAN+rVV10 single point with electric field gradients, 2 runs (28 atoms): 57 s (72 k-points) and 65 s (135 k-points) on 16 vCPUs (Intel Xeon).", "r²SCAN+rVV10 single point (28 atoms, 5×5×5 k-mesh): 78 s on 16 vCPUs (AMD EPYC).", "Together these used 53 vCPU-minutes."]}}